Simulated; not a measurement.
{"material": "amorphous Si₀.₉La₀.₁O₁.₆₇N₀.₁₉ on 4H-SiC", "family": "amorphous insulators on GaN and silicon carbide", "design": {"channel": "4H-SiC", "host": "Si", "guest": "La", "share": 0.1, "nitrogen": 0.1}, "what": "one periodic stack of amorphous Si₀.₉La₀.₁O₁.₆₇N₀.₁₉ and 4H-SiC(0001), with two interfaces", "formula": "La4C120H24N8O74Si154", "method": "Quenched from the melt with the learned potential PET-MAD, and partly relaxed in r²SCAN with the channel's inner planes held. The barriers use this stack's line-up, HSE06 edges for the channel, and dielectric-dependent PBE0 edges for the vibrating glass. The channel is two mirrored halves, whose backs are capped with hydrogen and face each other across a gap.", "check_against_measurements": {"summary": "Barriers for holes were compared with 18 photoemission values from three groups, mostly of simple oxides on GaN. A change of insulator within one group's values was 0.63 eV off, against 1.03 eV for predicting no change, but among the metal oxides alone it was hardly better than predicting no change. Barriers for electrons failed the same check (1.6 eV off, no better than no change), and oxynitrides, the interface's own dipole and the other properties are unchecked.", "properties": {"barrier for holes": {"bar": "missed, with an error in a change of 0.63 eV, where 0.5 was allowed and predicting no change gives 1.03", "least_change_taken_as_resolved": "0.65 eV"}}, "failed": {"barrier for electrons": "an error in a change of 1.63 eV, against a bar of 0.50 and 1.60 for predicting no change"}}, "known_limit": "Against 12 measured cases on GaN and SiC, ten of this method's conduction edges were within about 0.8 eV, as often high as low. MgO's was about 3 eV too low, and that of an oxide of Al and Ti 1.5 eV too high. So a change in the barrier for electrons between insulators was no better than predicting none.", "caveats": ["By our own rule, a cell is partly crystallised if its cations' strongest Bragg peak is over half a perfect crystal's. Glassy ones have 0.15 to 0.4 of it, and some lie between.", "The hybrid's gaps of these glasses can miss those of real films by about 2 eV either way. Silica's is 9.9 eV against a measured 8.9 (Afanas'ev and Stesmans, 2000), and MgO's barriers on GaN are 2.3 eV for holes and 0.1 for electrons, against a measured 1.2 and 2.8 (Supardan and colleagues, 2019)."], "against_photoemission": "This very pair wasn't compared. In the check's SiO₂ on 4H-SiC, the insulator's conduction edge over the channel's valence edge is 0.13 eV above one group's measured value, and the barrier for holes is 0.88 eV above one group's measured value. Nitrogen moves the valence edge, and this design may miss by another amount.", "quench_ps": 13.8, "partly_crystallised": false, "strongest_bragg_peak_of_the_cations": 0.228, "barriers_ev": {"electrons": 2.281, "holes": 2.09}, "r2scan_gap_at_one_k_point_ev": 2.211, "largest_force_left_ev_angstrom": 0.071, "structure_from_learned_potential": {"lattice_angstrom": [[9.228, 5.328, 0.0], [-9.228, 5.328, 0.0], [0.0, 0.0, 45.465]], "sites_fractional": [["Si", 0.0006, 0.5092, 0.6041], ["Si", 0.1694, 0.8372, 0.6009], ["Si", 0.013, 0.0095, 0.5993], ["Si", 0.1684, 0.3488, 0.6032], ["Si", 0.3392, 0.6765, 0.6032], ["Si", 0.3374, 0.179, 0.6008], ["Si", 0.5117, 0.5127, 0.6058], ["Si", 0.6756, 0.8431, 0.6029], ["Si", 0.501, 0.0021, 0.6023], ["Si", 0.669, 0.3308, 0.6039], ["Si", 0.8378, 0.6736, 0.6002], ["Si", 0.8407, 0.1653, 0.6028], ["C", 0.1701, 0.6698, 0.5888], ["C", 0.3358, 0.0067, 0.5891], ["C", 0.1725, 0.1819, 0.5874], ["C", 0.3416, 0.5091, 0.591], ["C", 0.5057, 0.8384, 0.5889], ["C", 0.5081, 0.3429, 0.5901], ["C", 0.6711, 0.6746, 0.5893], ["C", 0.841, 0.0029, 0.5877], ["C", 0.6709, 0.166, 0.5897], ["C", 0.8331, 0.5016, 0.5892], ["C", 0.0056, 0.8386, 0.5869], ["C", 0.999, 0.3404, 0.5898], ["Si", 0.167, 0.6665, 0.5473], ["Si", 0.3336, 0.0009, 0.5472], ["Si", 0.1676, 0.17, 0.5466], ["Si", 0.3352, 0.5015, 0.5482], ["Si", 0.501, 0.8339, 0.5473], ["Si", 0.5019, 0.3359, 0.5478], ["Si", 0.6667, 0.6677, 0.5474], ["Si", 0.8341, 0.0001, 0.5467], ["Si", 0.6675, 0.1664, 0.5477], ["Si", 0.833, 0.4994, 0.5475], ["Si", 0.0009, 0.8339, 0.5462], ["Si", 0.9994, 0.3347, 0.5477], ["C", 0.1667, 0.5, 0.5336], ["C", 0.3333, 0.8333, 0.5336], ["C", 0.1667, 1.0, 0.5336], ["C", 0.3333, 0.3333, 0.5336], ["C", 0.5, 0.6667, 0.5336], ["C", 0.5, 0.1667, 0.5336], ["C", 0.6667, 0.5, 0.5336], ["C", 0.8333, 0.8333, 0.5336], ["C", 0.6667, 1.0, 0.5336], ["C", 0.8333, 0.3333, 0.5336], ["C", 0.0, 0.6667, 0.5336], ["C", 0.0, 0.1667, 0.5336], ["Si", 0.1667, 0.5, 0.492], ["Si", 0.3333, 0.8333, 0.492], ["Si", 0.1667, 1.0, 0.492], ["Si", 0.3333, 0.3333, 0.492], ["Si", 0.5, 0.6667, 0.492], ["Si", 0.5, 0.1667, 0.492], ["Si", 0.6667, 0.5, 0.492], ["Si", 0.8333, 0.8333, 0.492], ["Si", 0.6667, 1.0, 0.492], ["Si", 0.8333, 0.3333, 0.492], ["Si", 0.0, 0.6667, 0.492], ["Si", 0.0, 0.1667, 0.492], ["C", 0.1667, 0.6667, 0.4781], ["C", 0.3333, 0.0, 0.4781], ["C", 0.1667, 0.1667, 0.4781], ["C", 0.3333, 0.5, 0.4781], ["C", 0.5, 0.8333, 0.4781], ["C", 0.5, 0.3333, 0.4781], ["C", 0.6667, 0.6667, 0.4781], ["C", 0.8333, 0.0, 0.4781], ["C", 0.6667, 0.1667, 0.4781], ["C", 0.8333, 0.5, 0.4781], ["C", 0.0, 0.8333, 0.4781], ["C", 0.0, 0.3333, 0.4781], ["Si", 0.1667, 0.6667, 0.4366], ["Si", 0.3333, 0.0, 0.4366], ["Si", 0.1667, 0.1667, 0.4366], ["Si", 0.3333, 0.5, 0.4366], ["Si", 0.5, 0.8333, 0.4366], ["Si", 0.5, 0.3333, 0.4366], ["Si", 0.6667, 0.6667, 0.4366], ["Si", 0.8333, 0.0, 0.4366], ["Si", 0.6667, 0.1667, 0.4366], ["Si", 0.8333, 0.5, 0.4366], ["Si", 0.0, 0.8333, 0.4366], ["Si", 0.0, 0.3333, 0.4366], ["C", 1.0, 0.5, 0.4229], ["C", 0.1667, 0.8333, 0.4229], ["C", 0.0, 0.0, 0.4229], ["C", 0.1667, 0.3333, 0.4229], ["C", 0.3333, 0.6667, 0.4229], ["C", 0.3333, 0.1667, 0.4229], ["C", 0.5, 0.5, 0.4229], ["C", 0.6667, 0.8333, 0.4229], ["C", 0.5, 1.0, 0.4229], ["C", 0.6667, 0.3333, 0.4229], ["C", 0.8333, 0.6667, 0.4229], ["C", 0.8333, 0.1667, 0.4229], ["Si", 1.0, 0.5, 0.3812], ["Si", 0.1667, 0.8333, 0.3812], ["Si", 0.0, 0.0, 0.3812], ["Si", 0.1667, 0.3333, 0.3812], ["Si", 0.3333, 0.6667, 0.3812], ["Si", 0.3333, 0.1667, 0.3812], ["Si", 0.5, 0.5, 0.3812], ["Si", 0.6667, 0.8333, 0.3812], ["Si", 0.5, 1.0, 0.3812], ["Si", 0.6667, 0.3333, 0.3812], ["Si", 0.8333, 0.6667, 0.3812], ["Si", 0.8333, 0.1667, 0.3812], ["C", 0.1667, 0.6667, 0.3674], ["C", 0.3333, 0.0, 0.3674], ["C", 0.1667, 0.1667, 0.3674], ["C", 0.3333, 0.5, 0.3674], ["C", 0.5, 0.8333, 0.3674], ["C", 0.5, 0.3333, 0.3674], ["C", 0.6667, 0.6667, 0.3674], ["C", 0.8333, 0.0, 0.3674], ["C", 0.6667, 0.1667, 0.3674], ["C", 0.8333, 0.5, 0.3674], ["C", 0.0, 0.8333, 0.3674], ["C", 0.0, 0.3333, 0.3674], ["H", 0.1667, 0.6667, 0.3438], ["H", 0.3333, 0.0, 0.3438], ["H", 0.1667, 0.1667, 0.3438], ["H", 0.3333, 0.5, 0.3438], ["H", 0.5, 0.8333, 0.3438], ["H", 0.5, 0.3333, 0.3438], ["H", 0.6667, 0.6667, 0.3438], ["H", 0.8333, 0.0, 0.3438], ["H", 0.6667, 0.1667, 0.3438], ["H", 0.8333, 0.5, 0.3438], ["H", 0.0, 0.8333, 0.3438], ["H", 0.0, 0.3333, 0.3438], ["Si", 0.9969, 0.5009, 0.0002], ["Si", 0.1643, 0.8352, 0.999], ["Si", 0.0037, 0.0063, 1.0], ["Si", 0.1622, 0.3352, 0.0039], ["Si", 0.3277, 0.6631, 0.0029], ["Si", 0.3269, 0.1713, 0.9993], ["Si", 0.498, 0.4995, 0.9989], ["Si", 0.6555, 0.8293, 0.9979], ["Si", 0.4927, 0.9921, 0.9971], ["Si", 0.6625, 0.3309, 0.9971], ["Si", 0.8328, 0.6675, 0.001], ["Si", 0.8299, 0.1625, 0.9993], ["C", 0.1638, 0.6687, 0.0146], ["C", 0.3316, 0.0032, 0.0116], ["C", 0.1644, 0.1687, 0.0157], ["C", 0.3332, 0.4993, 0.0151], ["C", 0.4962, 0.8323, 0.0143], ["C", 0.4977, 0.3335, 0.0126], ["C", 0.6639, 0.6672, 0.0123], ["C", 0.8289, 0.995, 0.0123], ["C", 0.6616, 0.1624, 0.0114], ["C", 0.8278, 0.4978, 0.0137], ["C", 0.9997, 0.8364, 0.0137], ["C", 0.9932, 0.3322, 0.0143], ["Si", 0.166, 0.6675, 0.0557], ["Si", 0.3334, 0.0006, 0.0544], ["Si", 0.1665, 0.1666, 0.0563], ["Si", 0.3341, 0.4998, 0.0561], ["Si", 0.5, 0.8341, 0.0554], ["Si", 0.4999, 0.3335, 0.0547], ["Si", 0.6661, 0.6669, 0.0548], ["Si", 0.8321, 0.9985, 0.0547], ["Si", 0.6654, 0.1658, 0.0542], ["Si", 0.8319, 0.4991, 0.0551], ["Si", 0.0004, 0.834, 0.0553], ["Si", 0.9979, 0.3329, 0.0557], ["C", 0.1667, 0.5, 0.0691], ["C", 0.3333, 0.8333, 0.0691], ["C", 0.1667, 1.0, 0.0691], ["C", 0.3333, 0.3333, 0.0691], ["C", 0.5, 0.6667, 0.0691], ["C", 0.5, 0.1667, 0.0691], ["C", 0.6667, 0.5, 0.0691], ["C", 0.8333, 0.8333, 0.0691], ["C", 0.6667, 1.0, 0.0691], ["C", 0.8333, 0.3333, 0.0691], ["C", 0.0, 0.6667, 0.0691], ["C", 0.0, 0.1667, 0.0691], ["Si", 0.1667, 0.5, 0.1108], ["Si", 0.3333, 0.8333, 0.1108], ["Si", 0.1667, 1.0, 0.1108], ["Si", 0.3333, 0.3333, 0.1108], ["Si", 0.5, 0.6667, 0.1108], ["Si", 0.5, 0.1667, 0.1108], ["Si", 0.6667, 0.5, 0.1108], ["Si", 0.8333, 0.8333, 0.1108], ["Si", 0.6667, 1.0, 0.1108], ["Si", 0.8333, 0.3333, 0.1108], ["Si", 0.0, 0.6667, 0.1108], ["Si", 0.0, 0.1667, 0.1108], ["C", 0.1667, 0.6667, 0.1246], ["C", 0.3333, 0.0, 0.1246], ["C", 0.1667, 0.1667, 0.1246], ["C", 0.3333, 0.5, 0.1246], ["C", 0.5, 0.8333, 0.1246], ["C", 0.5, 0.3333, 0.1246], ["C", 0.6667, 0.6667, 0.1246], ["C", 0.8333, 0.0, 0.1246], ["C", 0.6667, 0.1667, 0.1246], ["C", 0.8333, 0.5, 0.1246], ["C", 0.0, 0.8333, 0.1246], ["C", 0.0, 0.3333, 0.1246], ["Si", 0.1667, 0.6667, 0.1662], ["Si", 0.3333, 0.0, 0.1662], ["Si", 0.1667, 0.1667, 0.1662], ["Si", 0.3333, 0.5, 0.1662], ["Si", 0.5, 0.8333, 0.1662], ["Si", 0.5, 0.3333, 0.1662], ["Si", 0.6667, 0.6667, 0.1662], ["Si", 0.8333, 0.0, 0.1662], ["Si", 0.6667, 0.1667, 0.1662], ["Si", 0.8333, 0.5, 0.1662], ["Si", 0.0, 0.8333, 0.1662], ["Si", 0.0, 0.3333, 0.1662], ["C", 1.0, 0.5, 0.1799], ["C", 0.1667, 0.8333, 0.1799], ["C", 0.0, 0.0, 0.1799], ["C", 0.1667, 0.3333, 0.1799], ["C", 0.3333, 0.6667, 0.1799], ["C", 0.3333, 0.1667, 0.1799], ["C", 0.5, 0.5, 0.1799], ["C", 0.6667, 0.8333, 0.1799], ["C", 0.5, 1.0, 0.1799], ["C", 0.6667, 0.3333, 0.1799], ["C", 0.8333, 0.6667, 0.1799], ["C", 0.8333, 0.1667, 0.1799], ["Si", 1.0, 0.5, 0.2215], ["Si", 0.1667, 0.8333, 0.2215], ["Si", 0.0, 0.0, 0.2215], ["Si", 0.1667, 0.3333, 0.2215], ["Si", 0.3333, 0.6667, 0.2215], ["Si", 0.3333, 0.1667, 0.2215], ["Si", 0.5, 0.5, 0.2215], ["Si", 0.6667, 0.8333, 0.2215], ["Si", 0.5, 1.0, 0.2215], ["Si", 0.6667, 0.3333, 0.2215], ["Si", 0.8333, 0.6667, 0.2215], ["Si", 0.8333, 0.1667, 0.2215], ["C", 0.1667, 0.6667, 0.2354], ["C", 0.3333, 0.0, 0.2354], ["C", 0.1667, 0.1667, 0.2354], ["C", 0.3333, 0.5, 0.2354], ["C", 0.5, 0.8333, 0.2354], ["C", 0.5, 0.3333, 0.2354], ["C", 0.6667, 0.6667, 0.2354], ["C", 0.8333, 0.0, 0.2354], ["C", 0.6667, 0.1667, 0.2354], ["C", 0.8333, 0.5, 0.2354], ["C", 0.0, 0.8333, 0.2354], ["C", 0.0, 0.3333, 0.2354], ["H", 0.1667, 0.6667, 0.2589], ["H", 0.3333, 0.0, 0.2589], ["H", 0.1667, 0.1667, 0.2589], ["H", 0.3333, 0.5, 0.2589], ["H", 0.5, 0.8333, 0.2589], ["H", 0.5, 0.3333, 0.2589], ["H", 0.6667, 0.6667, 0.2589], ["H", 0.8333, 0.0, 0.2589], ["H", 0.6667, 0.1667, 0.2589], ["H", 0.8333, 0.5, 0.2589], ["H", 0.0, 0.8333, 0.2589], ["H", 0.0, 0.3333, 0.2589], ["O", 0.3419, 0.0346, 0.9153], ["O", 0.7579, 0.3005, 0.6952], ["O", 0.0953, 0.8075, 0.7695], ["Si", 0.5553, 0.2731, 0.7858], ["La", 0.4931, 0.9647, 0.8292], ["Si", 0.3089, 0.9058, 0.9398], ["O", 0.4627, 0.5044, 0.6971], ["O", 0.7242, 0.7128, 0.6907], ["Si", 0.2514, 0.0391, 0.886], ["O", 0.9964, 0.5422, 0.6403], ["O", 0.64, 0.1197, 0.8748], ["O", 0.1052, 0.3031, 0.7895], ["Si", 0.4411, 0.8439, 0.7275], ["Si", 0.2272, 0.6162, 0.8271], ["N", 0.1679, 0.1121, 0.765], ["O", 0.329, 0.6489, 0.9671], ["O", 0.4584, 0.3328, 0.7708], ["Si", 0.1993, 0.7379, 0.7741], ["O", 0.7258, 0.579, 0.8506], ["O", 0.3027, 0.1842, 0.9635], ["O", 0.3048, 0.5532, 0.8053], ["O", 0.5818, 0.4918, 0.9057], ["O", 0.5388, 0.5437, 0.6415], ["N", 0.4383, 0.6393, 0.917], ["Si", 0.5992, 0.5621, 0.6761], ["O", 0.7309, 0.0463, 0.6868], ["O", 0.7781, 0.0191, 0.9096], ["La", 0.1325, 0.4905, 0.9231], ["Si", 0.8351, 0.0841, 0.819], ["Si", 0.3555, 0.5332, 0.7166], ["O", 0.6618, 0.2985, 0.6391], ["O", 0.0486, 0.024, 0.6343], ["O", 0.2313, 0.5063, 0.6923], ["Si", 0.6902, 0.0025, 0.8794], ["O", 0.1565, 0.3341, 0.968], ["O", 0.8296, 0.1424, 0.9635], ["Si", 0.1748, 0.2145, 0.9481], ["Si", 0.3136, 0.2736, 0.7503], ["Si", 0.1374, 0.3599, 0.6735], ["N", 0.2863, 0.4213, 0.7469], ["O", 0.2997, 0.347, 0.9245], ["O", 0.0334, 0.04, 0.9642], ["Si", 0.9611, 0.3909, 0.8506], ["O", 0.1397, 0.566, 0.766], ["La", 0.646, 0.2892, 0.9127], ["O", 0.8633, 0.2956, 0.9174], ["O", 0.4452, 0.6941, 0.7291], ["O", 0.6143, 0.2064, 0.7614], ["O", 0.9634, 0.6511, 0.916], ["O", 0.3166, 0.7769, 0.9214], ["N", 0.7061, 0.0579, 0.7946], ["O", 0.8387, 0.1938, 0.7392], ["O", 0.1566, 0.3846, 0.6379], ["Si", 0.3366, 0.0948, 0.7034], ["O", 0.9119, 0.9621, 0.6785], ["O", 0.66, 0.4548, 0.6801], ["O", 0.2486, 0.2021, 0.8213], ["Si", 0.8267, 0.2027, 0.7038], ["O", 0.9589, 0.0446, 0.8088], ["O", 0.9813, 0.7346, 0.6846], ["O", 0.5318, 0.8571, 0.879], ["O", 0.6894, 0.8636, 0.6393], ["Si", 0.8793, 0.165, 0.9298], ["Si", 0.4359, 0.6833, 0.8806], ["O", 0.2077, 0.0162, 0.6792], ["Si", 0.453, 0.7744, 0.9455], ["Si", 0.1198, 0.1611, 0.7976], ["Si", 0.8971, 0.8213, 0.6963], ["Si", 0.6957, 0.4237, 0.8392], ["O", 0.9816, 0.2856, 0.6882], ["O", 0.9136, 0.2424, 0.8337], ["O", 0.0846, 0.9386, 0.8902], ["O", 0.3218, 0.0138, 0.8544], ["O", 0.3442, 0.7016, 0.6395], ["Si", 0.6401, 0.6085, 0.8764], ["Si", 0.9923, 0.6576, 0.9504], ["O", 0.0673, 0.4202, 0.877], ["O", 0.2548, 0.7646, 0.8092], ["O", 0.3297, 0.1927, 0.6362], ["O", 0.0403, 0.1851, 0.9234], ["O", 0.1844, 0.239, 0.6765], ["Si", 0.6357, 0.2971, 0.6747], ["O", 0.0545, 0.5211, 0.8269], ["N", 0.1501, 0.8284, 0.9602], ["O", 0.9705, 0.8821, 0.7285], ["O", 0.8139, 0.3998, 0.8568], ["O", 0.3038, 0.203, 0.8756], ["O", 0.6178, 0.8121, 0.9615], ["O", 0.451, 0.1482, 0.8098], ["O", 0.2622, 0.9804, 0.7299], ["Si", 0.1181, 0.9448, 0.7487], ["O", 0.5043, 0.5069, 0.9625], ["O", 0.7479, 0.9795, 0.8474], ["O", 0.1542, 0.8192, 0.6374], ["O", 0.4819, 0.9834, 0.6383], ["O", 0.856, 0.6776, 0.9648], ["Si", 0.4559, 0.4923, 0.9285], ["O", 0.6517, 0.3238, 0.9615], ["Si", 0.9984, 0.6907, 0.6517], ["Si", 0.2092, 0.4628, 0.776], ["Si", 0.3937, 0.8447, 0.6597], ["O", 0.8592, 0.1394, 0.6378], ["O", 0.3466, 0.8324, 0.7568], ["Si", 0.6934, 0.1066, 0.7601], ["O", 0.3051, 0.6708, 0.8587], ["O", 0.4918, 0.5911, 0.8621], ["O", 0.4862, 0.1583, 0.6853], ["O", 0.5955, 0.9748, 0.7379], ["O", 0.7354, 0.7664, 0.8885], ["O", 0.691, 0.4028, 0.804], ["O", 0.8585, 0.6864, 0.6358], ["La", 0.9065, 0.8568, 0.922], ["Si", 0.3666, 0.1863, 0.8422], ["N", 0.4641, 0.9464, 0.9594], ["Si", 0.8007, 0.9994, 0.6607], ["Si", 0.1839, 0.1159, 0.6565], ["O", 0.5358, 0.3118, 0.852], ["N", 0.3848, 0.8573, 0.6941], ["O", 0.3532, 0.2404, 0.7184], ["N", 0.0025, 0.5174, 0.9635]]}, "structure_after_r2scan": {"lattice_angstrom": [[9.228, 5.328, 0.0], [-9.228, 5.328, 0.0], [0.0, 0.0, 45.465]], "sites_fractional": [["Si", 0.9997, 0.5057, 0.6041], ["Si", 0.1673, 0.8334, 0.6012], ["Si", 0.012, 0.0062, 0.5998], ["Si", 0.1671, 0.3435, 0.6037], ["Si", 0.3381, 0.6725, 0.6033], ["Si", 0.3367, 0.1753, 0.6011], ["Si", 0.5105, 0.5079, 0.6057], ["Si", 0.6735, 0.8394, 0.6029], ["Si", 0.4996, 0.9985, 0.6025], ["Si", 0.668, 0.3276, 0.604], ["Si", 0.8362, 0.6703, 0.6005], ["Si", 0.839, 0.1617, 0.6034], ["C", 0.1696, 0.667, 0.5888], ["C", 0.3347, 0.0035, 0.5893], ["C", 0.1717, 0.1782, 0.5876], ["C", 0.3401, 0.5051, 0.5912], ["C", 0.5044, 0.8355, 0.5889], ["C", 0.5071, 0.3393, 0.5901], ["C", 0.6697, 0.6714, 0.5894], ["C", 0.84, 0.0001, 0.588], ["C", 0.6699, 0.1632, 0.5899], ["C", 0.832, 0.4987, 0.5893], ["C", 0.0039, 0.8357, 0.5871], ["C", 0.9983, 0.3369, 0.5902], ["Si", 0.1669, 0.666, 0.5474], ["Si", 0.3333, 0.0003, 0.5474], ["Si", 0.1675, 0.1695, 0.5468], ["Si", 0.3349, 0.5007, 0.5483], ["Si", 0.5009, 0.8335, 0.5474], ["Si", 0.5017, 0.3353, 0.5479], ["Si", 0.6666, 0.6673, 0.5475], ["Si", 0.8341, 0.9996, 0.547], ["Si", 0.6674, 0.1658, 0.5478], ["Si", 0.8327, 0.4988, 0.5476], ["Si", 0.0006, 0.8336, 0.5464], ["Si", 0.9991, 0.334, 0.5479], ["C", 0.1667, 0.5, 0.5336], ["C", 0.3333, 0.8333, 0.5336], ["C", 0.1667, 1.0, 0.5336], ["C", 0.3333, 0.3333, 0.5336], ["C", 0.5, 0.6667, 0.5336], ["C", 0.5, 0.1667, 0.5336], ["C", 0.6667, 0.5, 0.5336], ["C", 0.8333, 0.8333, 0.5336], ["C", 0.6667, 1.0, 0.5336], ["C", 0.8333, 0.3333, 0.5336], ["C", 0.0, 0.6667, 0.5336], ["C", 0.0, 0.1667, 0.5336], ["Si", 0.1667, 0.5, 0.492], ["Si", 0.3333, 0.8333, 0.492], ["Si", 0.1667, 1.0, 0.492], ["Si", 0.3333, 0.3333, 0.492], ["Si", 0.5, 0.6667, 0.492], ["Si", 0.5, 0.1667, 0.492], ["Si", 0.6667, 0.5, 0.492], ["Si", 0.8333, 0.8333, 0.492], ["Si", 0.6667, 1.0, 0.492], ["Si", 0.8333, 0.3333, 0.492], ["Si", 0.0, 0.6667, 0.492], ["Si", 0.0, 0.1667, 0.492], ["C", 0.1667, 0.6667, 0.4781], ["C", 0.3333, 0.0, 0.4781], ["C", 0.1667, 0.1667, 0.4781], ["C", 0.3333, 0.5, 0.4781], ["C", 0.5, 0.8333, 0.4781], ["C", 0.5, 0.3333, 0.4781], ["C", 0.6667, 0.6667, 0.4781], ["C", 0.8333, 0.0, 0.4781], ["C", 0.6667, 0.1667, 0.4781], ["C", 0.8333, 0.5, 0.4781], ["C", 0.0, 0.8333, 0.4781], ["C", 0.0, 0.3333, 0.4781], ["Si", 0.1667, 0.6667, 0.4366], ["Si", 0.3333, 0.0, 0.4366], ["Si", 0.1667, 0.1667, 0.4366], ["Si", 0.3333, 0.5, 0.4366], ["Si", 0.5, 0.8333, 0.4366], ["Si", 0.5, 0.3333, 0.4366], ["Si", 0.6667, 0.6667, 0.4366], ["Si", 0.8333, 0.0, 0.4366], ["Si", 0.6667, 0.1667, 0.4366], ["Si", 0.8333, 0.5, 0.4366], ["Si", 0.0, 0.8333, 0.4366], ["Si", 0.0, 0.3333, 0.4366], ["C", 1.0, 0.5, 0.4229], ["C", 0.1667, 0.8333, 0.4229], ["C", 0.0, 0.0, 0.4229], ["C", 0.1667, 0.3333, 0.4229], ["C", 0.3333, 0.6667, 0.4229], ["C", 0.3333, 0.1667, 0.4229], ["C", 0.5, 0.5, 0.4229], ["C", 0.6667, 0.8333, 0.4229], ["C", 0.5, 1.0, 0.4229], ["C", 0.6667, 0.3333, 0.4229], ["C", 0.8333, 0.6667, 0.4229], ["C", 0.8333, 0.1667, 0.4229], ["Si", 1.0, 0.5, 0.3812], ["Si", 0.1667, 0.8333, 0.3812], ["Si", 0.0, 0.0, 0.3812], ["Si", 0.1667, 0.3333, 0.3812], ["Si", 0.3333, 0.6667, 0.3812], ["Si", 0.3333, 0.1667, 0.3812], ["Si", 0.5, 0.5, 0.3812], ["Si", 0.6667, 0.8333, 0.3812], ["Si", 0.5, 1.0, 0.3812], ["Si", 0.6667, 0.3333, 0.3812], ["Si", 0.8333, 0.6667, 0.3812], ["Si", 0.8333, 0.1667, 0.3812], ["C", 0.1667, 0.6667, 0.3674], ["C", 0.3333, 0.0, 0.3674], ["C", 0.1667, 0.1667, 0.3674], ["C", 0.3333, 0.5, 0.3674], ["C", 0.5, 0.8333, 0.3674], ["C", 0.5, 0.3333, 0.3674], ["C", 0.6667, 0.6667, 0.3674], ["C", 0.8333, 0.0, 0.3674], ["C", 0.6667, 0.1667, 0.3674], ["C", 0.8333, 0.5, 0.3674], ["C", 0.0, 0.8333, 0.3674], ["C", 0.0, 0.3333, 0.3674], ["H", 0.1667, 0.6667, 0.3438], ["H", 0.3333, 0.0, 0.3438], ["H", 0.1667, 0.1667, 0.3438], ["H", 0.3333, 0.5, 0.3438], ["H", 0.5, 0.8333, 0.3438], ["H", 0.5, 0.3333, 0.3438], ["H", 0.6667, 0.6667, 0.3438], ["H", 0.8333, 0.0, 0.3438], ["H", 0.6667, 0.1667, 0.3438], ["H", 0.8333, 0.5, 0.3438], ["H", 0.0, 0.8333, 0.3438], ["H", 0.0, 0.3333, 0.3438], ["Si", 0.9963, 0.4982, 0.0003], ["Si", 0.1641, 0.8326, 0.9994], ["Si", 0.0022, 0.0032, 0.0004], ["Si", 0.1617, 0.3327, 0.0039], ["Si", 0.3269, 0.6603, 0.0031], ["Si", 0.3259, 0.168, 0.9997], ["Si", 0.4967, 0.4962, 0.9991], ["Si", 0.6541, 0.8264, 0.9981], ["Si", 0.4923, 0.9901, 0.9975], ["Si", 0.6611, 0.3276, 0.9975], ["Si", 0.8321, 0.6646, 0.001], ["Si", 0.8293, 0.1601, 0.9994], ["C", 0.1634, 0.6661, 0.0148], ["C", 0.331, 0.001, 0.012], ["C", 0.1634, 0.1664, 0.0159], ["C", 0.3322, 0.4967, 0.0152], ["C", 0.4952, 0.8299, 0.0145], ["C", 0.4966, 0.3308, 0.0128], ["C", 0.6633, 0.6647, 0.0122], ["C", 0.8278, 0.9926, 0.0124], ["C", 0.6616, 0.1603, 0.0117], ["C", 0.827, 0.4954, 0.0137], ["C", 0.9986, 0.8338, 0.0138], ["C", 0.9929, 0.3296, 0.0143], ["Si", 0.1659, 0.667, 0.0557], ["Si", 0.3333, 0.0002, 0.0545], ["Si", 0.1663, 0.1663, 0.0563], ["Si", 0.3339, 0.4993, 0.0561], ["Si", 0.4999, 0.8336, 0.0555], ["Si", 0.4995, 0.3329, 0.0547], ["Si", 0.666, 0.6664, 0.0548], ["Si", 0.8318, 0.9979, 0.0547], ["Si", 0.6654, 0.1653, 0.0542], ["Si", 0.8317, 0.4985, 0.055], ["Si", 0.0002, 0.8337, 0.0553], ["Si", 0.9978, 0.3325, 0.0556], ["C", 0.1667, 0.5, 0.0691], ["C", 0.3333, 0.8333, 0.0691], ["C", 0.1667, 1.0, 0.0691], ["C", 0.3333, 0.3333, 0.0691], ["C", 0.5, 0.6667, 0.0691], ["C", 0.5, 0.1667, 0.0691], ["C", 0.6667, 0.5, 0.0691], ["C", 0.8333, 0.8333, 0.0691], ["C", 0.6667, 1.0, 0.0691], ["C", 0.8333, 0.3333, 0.0691], ["C", 0.0, 0.6667, 0.0691], ["C", 0.0, 0.1667, 0.0691], ["Si", 0.1667, 0.5, 0.1108], ["Si", 0.3333, 0.8333, 0.1108], ["Si", 0.1667, 1.0, 0.1108], ["Si", 0.3333, 0.3333, 0.1108], ["Si", 0.5, 0.6667, 0.1108], ["Si", 0.5, 0.1667, 0.1108], ["Si", 0.6667, 0.5, 0.1108], ["Si", 0.8333, 0.8333, 0.1108], ["Si", 0.6667, 1.0, 0.1108], ["Si", 0.8333, 0.3333, 0.1108], ["Si", 0.0, 0.6667, 0.1108], ["Si", 0.0, 0.1667, 0.1108], ["C", 0.1667, 0.6667, 0.1246], ["C", 0.3333, 0.0, 0.1246], ["C", 0.1667, 0.1667, 0.1246], ["C", 0.3333, 0.5, 0.1246], ["C", 0.5, 0.8333, 0.1246], ["C", 0.5, 0.3333, 0.1246], ["C", 0.6667, 0.6667, 0.1246], ["C", 0.8333, 0.0, 0.1246], ["C", 0.6667, 0.1667, 0.1246], ["C", 0.8333, 0.5, 0.1246], ["C", 0.0, 0.8333, 0.1246], ["C", 0.0, 0.3333, 0.1246], ["Si", 0.1667, 0.6667, 0.1662], ["Si", 0.3333, 0.0, 0.1662], ["Si", 0.1667, 0.1667, 0.1662], ["Si", 0.3333, 0.5, 0.1662], ["Si", 0.5, 0.8333, 0.1662], ["Si", 0.5, 0.3333, 0.1662], ["Si", 0.6667, 0.6667, 0.1662], ["Si", 0.8333, 0.0, 0.1662], ["Si", 0.6667, 0.1667, 0.1662], ["Si", 0.8333, 0.5, 0.1662], ["Si", 0.0, 0.8333, 0.1662], ["Si", 0.0, 0.3333, 0.1662], ["C", 1.0, 0.5, 0.1799], ["C", 0.1667, 0.8333, 0.1799], ["C", 0.0, 0.0, 0.1799], ["C", 0.1667, 0.3333, 0.1799], ["C", 0.3333, 0.6667, 0.1799], ["C", 0.3333, 0.1667, 0.1799], ["C", 0.5, 0.5, 0.1799], ["C", 0.6667, 0.8333, 0.1799], ["C", 0.5, 1.0, 0.1799], ["C", 0.6667, 0.3333, 0.1799], ["C", 0.8333, 0.6667, 0.1799], ["C", 0.8333, 0.1667, 0.1799], ["Si", 1.0, 0.5, 0.2215], ["Si", 0.1667, 0.8333, 0.2215], ["Si", 0.0, 0.0, 0.2215], ["Si", 0.1667, 0.3333, 0.2215], ["Si", 0.3333, 0.6667, 0.2215], ["Si", 0.3333, 0.1667, 0.2215], ["Si", 0.5, 0.5, 0.2215], ["Si", 0.6667, 0.8333, 0.2215], ["Si", 0.5, 1.0, 0.2215], ["Si", 0.6667, 0.3333, 0.2215], ["Si", 0.8333, 0.6667, 0.2215], ["Si", 0.8333, 0.1667, 0.2215], ["C", 0.1667, 0.6667, 0.2354], ["C", 0.3333, 0.0, 0.2354], ["C", 0.1667, 0.1667, 0.2354], ["C", 0.3333, 0.5, 0.2354], ["C", 0.5, 0.8333, 0.2354], ["C", 0.5, 0.3333, 0.2354], ["C", 0.6667, 0.6667, 0.2354], ["C", 0.8333, 0.0, 0.2354], ["C", 0.6667, 0.1667, 0.2354], ["C", 0.8333, 0.5, 0.2354], ["C", 0.0, 0.8333, 0.2354], ["C", 0.0, 0.3333, 0.2354], ["H", 0.1667, 0.6667, 0.2589], ["H", 0.3333, 0.0, 0.2589], ["H", 0.1667, 0.1667, 0.2589], ["H", 0.3333, 0.5, 0.2589], ["H", 0.5, 0.8333, 0.2589], ["H", 0.5, 0.3333, 0.2589], ["H", 0.6667, 0.6667, 0.2589], ["H", 0.8333, 0.0, 0.2589], ["H", 0.6667, 0.1667, 0.2589], ["H", 0.8333, 0.5, 0.2589], ["H", 0.0, 0.8333, 0.2589], ["H", 0.0, 0.3333, 0.2589], ["O", 0.3414, 0.0294, 0.9153], ["O", 0.7598, 0.2918, 0.6946], ["O", 0.091, 0.7901, 0.7692], ["Si", 0.5492, 0.2565, 0.7859], ["La", 0.488, 0.9488, 0.8301], ["Si", 0.3087, 0.9006, 0.94], ["O", 0.4547, 0.4884, 0.6963], ["O", 0.7178, 0.6992, 0.6912], ["Si", 0.2489, 0.0312, 0.886], ["O", 0.9946, 0.5355, 0.6404], ["O", 0.6318, 0.1017, 0.8752], ["O", 0.0987, 0.2839, 0.789], ["Si", 0.4401, 0.8274, 0.7278], ["Si", 0.2246, 0.5985, 0.8266], ["N", 0.1642, 0.094, 0.7649], ["O", 0.3283, 0.6453, 0.9674], ["O", 0.4529, 0.3176, 0.7713], ["Si", 0.1948, 0.7201, 0.7737], ["O", 0.7239, 0.5611, 0.8516], ["O", 0.2994, 0.1771, 0.964], ["O", 0.3006, 0.5328, 0.8052], ["O", 0.5772, 0.4772, 0.9064], ["O", 0.539, 0.5338, 0.6415], ["N", 0.4337, 0.6275, 0.9175], ["Si", 0.5943, 0.5487, 0.6762], ["O", 0.7261, 0.0339, 0.6876], ["O", 0.7737, 0.0076, 0.9102], ["La", 0.1285, 0.4833, 0.9232], ["Si", 0.8324, 0.0682, 0.8195], ["Si", 0.35, 0.5168, 0.7168], ["O", 0.6602, 0.2947, 0.6392], ["O", 0.0482, 0.0212, 0.6349], ["O", 0.224, 0.493, 0.6932], ["Si", 0.6865, 0.9877, 0.8796], ["O", 0.1565, 0.3291, 0.968], ["O", 0.8282, 0.1375, 0.9637], ["Si", 0.1713, 0.207, 0.9483], ["Si", 0.3098, 0.256, 0.7503], ["Si", 0.1339, 0.3464, 0.6742], ["N", 0.2815, 0.4031, 0.7468], ["O", 0.2973, 0.3349, 0.9246], ["O", 0.0314, 0.0345, 0.9644], ["Si", 0.9588, 0.3743, 0.8507], ["O", 0.1353, 0.5477, 0.766], ["La", 0.6296, 0.2657, 0.914], ["O", 0.8536, 0.2842, 0.9173], ["O", 0.4424, 0.677, 0.7295], ["O", 0.6039, 0.1854, 0.7616], ["O", 0.9706, 0.6514, 0.916], ["O", 0.3195, 0.7731, 0.9216], ["N", 0.7021, 0.0466, 0.7958], ["O", 0.8321, 0.1814, 0.7398], ["O", 0.1538, 0.3717, 0.6388], ["Si", 0.3357, 0.0785, 0.7032], ["O", 0.9053, 0.9487, 0.6785], ["O", 0.6542, 0.4415, 0.6817], ["O", 0.2417, 0.1856, 0.8213], ["Si", 0.8229, 0.1904, 0.7044], ["O", 0.9527, 0.0252, 0.8087], ["O", 0.9769, 0.723, 0.6848], ["O", 0.5294, 0.8412, 0.8791], ["O", 0.6838, 0.8569, 0.6395], ["Si", 0.8744, 0.1566, 0.9297], ["Si", 0.4334, 0.668, 0.8806], ["O", 0.2084, 0.0062, 0.6787], ["Si", 0.4514, 0.768, 0.9455], ["Si", 0.1135, 0.1422, 0.7974], ["Si", 0.8911, 0.8083, 0.6963], ["Si", 0.692, 0.4063, 0.8393], ["O", 0.9791, 0.2678, 0.6894], ["O", 0.917, 0.2244, 0.835], ["O", 0.0832, 0.934, 0.8914], ["O", 0.3168, 0.0008, 0.8548], ["O", 0.3447, 0.6947, 0.6396], ["Si", 0.6375, 0.5922, 0.8769], ["Si", 0.9944, 0.6547, 0.9503], ["O", 0.0637, 0.4079, 0.8776], ["O", 0.2513, 0.7462, 0.8087], ["O", 0.3301, 0.1895, 0.6366], ["O", 0.0365, 0.1802, 0.9238], ["O", 0.1838, 0.2279, 0.6779], ["Si", 0.6345, 0.2869, 0.6748], ["O", 0.0521, 0.5031, 0.8269], ["N", 0.1512, 0.8242, 0.9606], ["O", 0.9638, 0.8661, 0.7286], ["O", 0.8099, 0.3797, 0.8559], ["O", 0.3008, 0.1937, 0.8751], ["O", 0.6159, 0.8078, 0.9616], ["O", 0.4446, 0.1325, 0.8101], ["O", 0.2558, 0.961, 0.7291], ["Si", 0.1135, 0.9273, 0.7483], ["O", 0.5018, 0.4998, 0.9628], ["O", 0.745, 0.9638, 0.848], ["O", 0.1483, 0.8129, 0.6373], ["O", 0.4808, 0.9766, 0.6386], ["O", 0.8572, 0.6737, 0.9647], ["Si", 0.4521, 0.4812, 0.9288], ["O", 0.6476, 0.3158, 0.962], ["Si", 0.9954, 0.6833, 0.6517], ["Si", 0.2039, 0.4436, 0.7758], ["Si", 0.4003, 0.8374, 0.66], ["O", 0.854, 0.1329, 0.6385], ["O", 0.3411, 0.8148, 0.7562], ["Si", 0.6879, 0.0904, 0.761], ["O", 0.3054, 0.6576, 0.8579], ["O", 0.4891, 0.5744, 0.8625], ["O", 0.4876, 0.1454, 0.6856], ["O", 0.5937, 0.9546, 0.7393], ["O", 0.7303, 0.7503, 0.8892], ["O", 0.6854, 0.3863, 0.8039], ["O", 0.8554, 0.6801, 0.6361], ["La", 0.9034, 0.8491, 0.9224], ["Si", 0.3627, 0.1725, 0.8418], ["N", 0.463, 0.9433, 0.9598], ["Si", 0.7971, 0.9912, 0.6609], ["Si", 0.1852, 0.1092, 0.6569], ["O", 0.5322, 0.2957, 0.8522], ["N", 0.3867, 0.8464, 0.6944], ["O", 0.3537, 0.2232, 0.7189], ["N", 0.0021, 0.5136, 0.9636]]}, "definitions": "The barrier for holes is the channel's valence edge less the insulator's, and that for electrons is the insulator's conduction edge less the channel's. By our own rule, the glass's valence edge passes over one filled level for every 20 anions, which in oxides usually puts it 0.2 to 0.7 eV under the highest, and with nitrogen can put it further. Its conduction edge passes over up to as many empty levels that are spread over fewer than ten atoms.", "run_times": ["r²SCAN and HSE06 on the channel's crystal (8 atoms): 8 s on 16 vCPUs (Intel Xeon).", "melt, quench and vibrations of the glass with PET-MAD, 6 runs (114 atoms): 1,972 to 2,677 s each on 4 vCPUs (AMD EPYC).", "r²SCAN relaxation of the glass in the DFT code, 6 runs (114 atoms): 191 to 504 s each on 16 vCPUs (Intel Xeon).", "levels of the glass in the DFT code, once with HSE06 and twice with dielectric-dependent PBE0, 6 runs (114 atoms): 348 to 663 s each on 16 vCPUs (Intel Xeon).", "melt and quench of the insulator on the channel with PET-MAD, 10 runs (288 atoms): 1,220 to 2,070 s each on 16 vCPUs (AMD EPYC).", "r²SCAN relaxation of the stack in the DFT code, 10 runs (384 atoms): 210 to 698 s each on 16 vCPUs (Intel Xeon)."]}